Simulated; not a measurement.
{"series": "Ions by the loss of H from GaHClₙ, in the gas", "what_changes": "the number of Cl ligands, n", "about": "These values are gathered from the members' own records, and the series may have further members that aren't given here. A pair of members is compared in the methods that have both. The methods disagree on it if two put it in opposite orders, each by more than any stated margin, and it's otherwise too close to tell if one is within that margin. Signs are counted likewise. A percentage is null where the mean size is within the margin. Agreement between methods doesn't show that they're right.", "quantities": [{"quantity": "the threshold at 0 K of dissociative attachment, with the electron on what is lost, in eV", "methods_and_checks": ["A threshold is the least energy that an electron has to bring for the parts at rest, with no barrier or resonance calculated, and a negative one means that the step gives out energy. Single points in PySCF, in a triple-zeta basis with diffuse functions (quadruple zeta for CCSD(T)), on ωB97X-D3(BJ) structures, with a shared spin–orbit shift and, unless the value is vertical, zero-point energy. A member may never have been made. Each ion has the lowest form that any start reached. Other isomers weren't searched for, and may lie lower. Thresholds of attachment aren't checked against measurements."], "members": [{"member": "e⁻ + GaH → Ga + H⁻", "ωB97M-V": 2.03, "PBE0-D3(BJ)": 2.1, "r²SCAN-D4": 2.06, "B2GP-PLYP-D3(BJ)": 2.21, "CCSD(T)": 2.08}, {"member": "e⁻ + GaHCl → GaCl + H⁻", "ωB97M-V": 0.15, "PBE0-D3(BJ)": 0.38, "r²SCAN-D4": 0.44, "B2GP-PLYP-D3(BJ)": 0.39, "CCSD(T)": 0.21}, {"member": "e⁻ + GaHCl2 → GaCl2 + H⁻", "ωB97M-V": 2.51, "PBE0-D3(BJ)": 2.55, "r²SCAN-D4": 2.49, "B2GP-PLYP-D3(BJ)": 2.7, "CCSD(T)": 2.61}], "agreement": {"margin": 0.05, "all methods": {"on_each_member's_sign": {"agree": 3, "disagree": 0}, "on_each_pair's_order": {"agree": 3, "disagree": 0}}, "PBE0-D3(BJ) against ωB97M-V": {"on_each_member's_sign": {"agree": 3, "disagree": 0}, "on_each_pair's_order": {"agree": 3, "disagree": 0}, "mean_difference": 0.113, "mean_absolute_difference_as_percent_of_the_mean_size": 7.2, "mean_absolute_difference_in_changes_between_members_as_percent_of_their_mean_size": 8.1}, "r²SCAN-D4 against ωB97M-V": {"on_each_member's_sign": {"agree": 3, "disagree": 0}, "on_each_pair's_order": {"agree": 3, "disagree": 0}, "mean_difference": 0.1, "mean_absolute_difference_as_percent_of_the_mean_size": 7.2, "mean_absolute_difference_in_changes_between_members_as_percent_of_their_mean_size": 13.1}, "B2GP-PLYP-D3(BJ) against ωB97M-V": {"on_each_member's_sign": {"agree": 3, "disagree": 0}, "on_each_pair's_order": {"agree": 3, "disagree": 0}, "mean_difference": 0.203, "mean_absolute_difference_as_percent_of_the_mean_size": 13.0, "mean_absolute_difference_in_changes_between_members_as_percent_of_their_mean_size": 2.5}, "CCSD(T) against ωB97M-V": {"on_each_member's_sign": {"agree": 3, "disagree": 0}, "on_each_pair's_order": {"agree": 3, "disagree": 0}, "mean_difference": 0.07, "mean_absolute_difference_as_percent_of_the_mean_size": 4.5, "mean_absolute_difference_in_changes_between_members_as_percent_of_their_mean_size": 2.1}}}, {"quantity": "the threshold at 0 K of dissociative ionisation, in eV", "methods_and_checks": ["A threshold is the least energy that an electron has to bring for the parts at rest, with no barrier or resonance calculated, and a negative one means that the step gives out energy. Single points in PySCF, in a triple-zeta basis with diffuse functions (quadruple zeta for CCSD(T)), on ωB97X-D3(BJ) structures, with a shared spin–orbit shift and, unless the value is vertical, zero-point energy. A member may never have been made. Each ion has the lowest form that any start reached. Other isomers weren't searched for, and may lie lower. The check that follows covers only the members that are marked as within it. On 16 measured thresholds of dissociative ionisation (of halomethanes, three hydrides and three carbonyls), ωB97M-V is off by a mean of 0.25 eV (2.1%), which passes the limit of 3% that was set beforehand, as do its trends."], "members": [{"member": "e⁻ + GaH → Ga⁺ + H + 2 e⁻", "ωB97M-V": 8.71, "PBE0-D3(BJ)": 8.72, "r²SCAN-D4": 8.9, "B2GP-PLYP-D3(BJ)": 8.66, "CCSD(T)": 8.78}, {"member": "e⁻ + GaHCl → GaCl⁺ + H + 2 e⁻", "ωB97M-V": 10.84, "PBE0-D3(BJ)": 10.78, "r²SCAN-D4": 10.95, "B2GP-PLYP-D3(BJ)": 10.74, "CCSD(T)": 10.87}, {"member": "e⁻ + GaHCl2 → GaCl2⁺ + H + 2 e⁻", "ωB97M-V": 11.4, "PBE0-D3(BJ)": 11.31, "r²SCAN-D4": 11.44, "B2GP-PLYP-D3(BJ)": 11.31, "CCSD(T)": 11.45}], "agreement": {"margin": 0.05, "all methods": {"on_each_member's_sign": {"agree": 3, "disagree": 0}, "on_each_pair's_order": {"agree": 3, "disagree": 0}}, "PBE0-D3(BJ) against ωB97M-V": {"on_each_member's_sign": {"agree": 3, "disagree": 0}, "on_each_pair's_order": {"agree": 3, "disagree": 0}, "mean_difference": -0.0467, "mean_absolute_difference_as_percent_of_the_mean_size": 0.5, "mean_absolute_difference_in_changes_between_members_as_percent_of_their_mean_size": 3.7}, "r²SCAN-D4 against ωB97M-V": {"on_each_member's_sign": {"agree": 3, "disagree": 0}, "on_each_pair's_order": {"agree": 3, "disagree": 0}, "mean_difference": 0.113, "mean_absolute_difference_as_percent_of_the_mean_size": 1.1, "mean_absolute_difference_in_changes_between_members_as_percent_of_their_mean_size": 5.6}, "B2GP-PLYP-D3(BJ) against ωB97M-V": {"on_each_member's_sign": {"agree": 3, "disagree": 0}, "on_each_pair's_order": {"agree": 3, "disagree": 0}, "mean_difference": -0.08, "mean_absolute_difference_as_percent_of_the_mean_size": 0.8, "mean_absolute_difference_in_changes_between_members_as_percent_of_their_mean_size": 1.9}, "CCSD(T) against ωB97M-V": {"on_each_member's_sign": {"agree": 3, "disagree": 0}, "on_each_pair's_order": {"agree": 3, "disagree": 0}, "mean_difference": 0.05, "mean_absolute_difference_as_percent_of_the_mean_size": 0.5, "mean_absolute_difference_in_changes_between_members_as_percent_of_their_mean_size": 1.5}}}, {"quantity": "the threshold at 0 K of dissociative attachment, with the electron on what remains, in eV", "methods_and_checks": ["A threshold is the least energy that an electron has to bring for the parts at rest, with no barrier or resonance calculated, and a negative one means that the step gives out energy. Single points in PySCF, in a triple-zeta basis with diffuse functions (quadruple zeta for CCSD(T)), on ωB97X-D3(BJ) structures, with a shared spin–orbit shift and, unless the value is vertical, zero-point energy. A member may never have been made. Each ion has the lowest form that any start reached. Other isomers weren't searched for, and may lie lower. Thresholds of attachment aren't checked against measurements."], "members": [{"member": "e⁻ + GaH → Ga⁻ + H", "note": "One determinant may give only part of the spin–orbit lowering of the free Ga⁻, so thresholds that produce it may be too high.", "ωB97M-V": 2.62, "PBE0-D3(BJ)": 2.35, "r²SCAN-D4": 2.32, "B2GP-PLYP-D3(BJ)": 2.54, "CCSD(T)": 2.55}, {"member": "e⁻ + GaHCl → GaCl⁻ + H", "ωB97M-V": 0.76, "PBE0-D3(BJ)": 0.7, "r²SCAN-D4": 0.8, "B2GP-PLYP-D3(BJ)": 0.74, "CCSD(T)": 0.74}, {"member": "e⁻ + GaHCl2 → GaCl2⁻ + H", "ωB97M-V": 0.16, "PBE0-D3(BJ)": 0.16, "r²SCAN-D4": 0.23, "B2GP-PLYP-D3(BJ)": 0.18, "CCSD(T)": 0.23}], "agreement": {"margin": 0.05, "all methods": {"on_each_member's_sign": {"agree": 3, "disagree": 0}, "on_each_pair's_order": {"agree": 3, "disagree": 0}}, "PBE0-D3(BJ) against ωB97M-V": {"on_each_member's_sign": {"agree": 3, "disagree": 0}, "on_each_pair's_order": {"agree": 3, "disagree": 0}, "mean_difference": -0.11, "mean_absolute_difference_as_percent_of_the_mean_size": 9.3, "mean_absolute_difference_in_changes_between_members_as_percent_of_their_mean_size": 11.0}, "r²SCAN-D4 against ωB97M-V": {"on_each_member's_sign": {"agree": 3, "disagree": 0}, "on_each_pair's_order": {"agree": 3, "disagree": 0}, "mean_difference": -0.0633, "mean_absolute_difference_as_percent_of_the_mean_size": 11.6, "mean_absolute_difference_in_changes_between_members_as_percent_of_their_mean_size": 15.0}, "B2GP-PLYP-D3(BJ) against ωB97M-V": {"on_each_member's_sign": {"agree": 3, "disagree": 0}, "on_each_pair's_order": {"agree": 3, "disagree": 0}, "mean_difference": -0.0267, "mean_absolute_difference_as_percent_of_the_mean_size": 3.4, "mean_absolute_difference_in_changes_between_members_as_percent_of_their_mean_size": 4.1}, "CCSD(T) against ωB97M-V": {"on_each_member's_sign": {"agree": 3, "disagree": 0}, "on_each_pair's_order": {"agree": 3, "disagree": 0}, "mean_difference": -0.00667, "mean_absolute_difference_as_percent_of_the_mean_size": 4.5, "mean_absolute_difference_in_changes_between_members_as_percent_of_their_mean_size": 5.7}}}]}